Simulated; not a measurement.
{"formula": "YSc3Se6", "space_group": "P2_1/m", "property": "point defect", "of": {"defect": "interstitial Y"}, "method": {"name": "r²SCAN supercell at one k-point, searched from several starting structures in PBEsol, corrected for its size, and set against HSE06's band edges", "program": "VASP 6.6.1, with our DFT code for the band edges and the permittivity, and pydefect 0.10.1 for the correction"}, "notes": ["Charges from +3 to +1 were calculated, in a supercell of 60 atoms whose images lie 11.4 Å apart. There, at one mean-value k-point, away from Γ, VASP relaxed eleven defect structures with PBEsol, and then, with r²SCAN, the best at each charge that the defect held. A relaxation stops, often at its first step in the second functional, once it is predicted to gain under 4 meV more in the first or 8 meV in the second, and that gain is counted. One that runs out of steps may have up to 50 meV left. The size correction (after Kumagai and Oba) uses a static permittivity of 18 to 22 by axis."], "caution": "Some of these results are doubtful; see the notes after them.", "structure": {"cell": {"a": 11.561, "b": 3.909, "c": 11.381, "beta": 112.37}, "sites": [["Y", "2e", 0.0491, 0.25, 0.2056], ["Sc", "2e", 0.1662, 0.25, 0.5957], ["Sc", "2e", 0.437, 0.25, 0.338], ["Sc", "2e", 0.7058, 0.25, 0.9802], ["Se", "2e", 0.1064, 0.25, 0.9684], ["Se", "2e", 0.3923, 0.25, 0.5616], ["Se", "2e", 0.4534, 0.25, 0.113], ["Se", "2e", 0.7418, 0.25, 0.757], ["Se", "2e", 0.7911, 0.25, 0.2385], ["Se", "2e", 0.9264, 0.25, 0.5878]], "relaxed_in": "r²SCAN", "starting_structure": "a calculated one from the Alexandria database"}, "values": {"host_band_gap_eV": 1.17, "stable_charges": [3, 2], "further_charges_may_be_stable": true, "transition_levels": [{"charges": "+3/+2", "above_valence_band_eV": null, "below_conduction_band_eV": null}], "formation_energy_with_fermi_level_at_valence_band_top_eV": {"+3": -2.57, "+2": null}, "formation_energy_with_fermi_level_in_mid_gap_eV": -0.82, "growth_for_these_energies": {"favours_the_defect": "most", "chemical_potentials_from_elements_at_0_K_eV": {"Y": -2.45}, "in_equilibrium_with": ["the phases into which the crystal would decompose, in its place", "solid Sc₂Se₃ from the Materials Project", "solid Y₂Se₃ from the Materials Project", "solid Sc₃Se₄ (structure by analogy)"]}, "opposite_growth": {"chemical_potentials_from_elements_at_0_K_eV": {"Y": -5.5}, "in_equilibrium_with": ["the phases into which the crystal would decompose, in its place", "elemental Se", "solid Y₂Se₃ from the Materials Project"], "adds_to_formation_energy_eV": 3.04}}, "ground_state": {"method": "r²SCAN", "program": "our DFT code", "energy_above_hull_meV_per_atom": 38, "magnetic_order": "none"}, "notes_on_the_results": {"notes": ["Aligned by the mean electrostatic potential, HSE06's valence-band top lies 0.21 eV below r²SCAN's, and its conduction-band bottom 0.18 eV above r²SCAN's, whose gap is 0.78 eV with the supercell's settings. Unless it is said below, a deep level stays put while those edges move, so its depth changes by that edge's shift.", "The level (+3/+2) isn't settled: at a charge of +2, no state was found that holds its electron, but with a calculated band mass of 0.8 free-electron masses that would be bound too tightly for a hydrogen-like model. It isn't known whether the defect can turn negative.", "At a charge of +3, it has 6 Se at 2.77 to 2.84 Å, and one Sc atom has moved 3.8 Å away from it.", "These energies put the crystal 38 meV per atom above its competing phases of other formulas, so it is taken as level with them, which narrows the chemical potentials' range or fixes them. From its element at 0 K, whatever else that would form, it costs 2.45 eV less.", "At a charge of +3, four of the structures began with this Y exchanged with a nearby Sc. Low-lying results were relaxed at neighbouring charges too. The promising ones were relaxed with r²SCAN too, and were to count only where they lay over 0.05 eV below the best other structure. In VASP's runs with r²SCAN, those led to a lower structure than the rest of the search did, by 0.21 eV at +3. At +3 this Y has taken the place of one Sc, and lies 0.11 Å from that site. So the defect is there really Y on Sc's site, with an interstitial Sc 3.85 Å away. At +3 that Sc has 6 Se at 2.57 to 2.88 Å. No barrier between the forms was calculated, so a higher one may persist, with other levels. With a shallow or a trapped carrier, the defect keeps the form that it has at the charge which binds that carrier. The distortions that might trap a carrier at +3 were sought only on the Y and the atoms nearest it, which needn't include the displaced Sc. Once this Y has the site of one Sc, and that atom lies about 4.2 Å away or more, the two are taken as separate defects, and aren't counted here. Those may together cost less.", "Where this defect's charge is +3, an atom has left its site, or a carrier lies some way off, so the defect has no clear centre. The size correction's point charge is then put at whichever of several places, among the defect's parts, makes the correction largest. One point charge describes so extended a defect only roughly, so that energy and its levels are less sure.", "These further numbers aren't settled. With a calculated band mass of 0.8 free-electron masses, a hydrogen-like model would bind the electron at a charge of +2 by roughly 0.25 eV, though it doesn't hold for so tight an orbit.", "Whether a charge more negative than +2 is stable isn't known, since that turns on an energy that this method can't give.", "These numbers aren't settled, and are only for information. With the Fermi level at the valence-band top, the formation energy came out at −1.66 eV or less at a charge of +2, −0.60 eV or less at +1 and 0.55 eV or less at 0. A bound isn't a run's energy, but that of the next charge with a weakly bound carrier added.", "With the Fermi level less than 0.86 eV above the valence-band top its energy is below zero, so it would form until it had pushed the Fermi level back.", "Only its likeliest places were calculated, so a lower one may have been missed. Only the nearest neighbours are listed, so longer bonds may be left out. Where Y has a partly filled d shell, its levels are less sure, since r²SCAN misplaces such a shell.", "The remaining notes are on the crystal's structure and ground state.", "At its size, the gap in r²SCAN is typically 20 to 40% too narrow, by our tests, and can be under half the real one."], "on_the_method": {"known_error": "This sort of defect wasn't checked systematically, but donors' levels deeper than 0.1 eV were 0.4 eV from measured ones on average, and anion vacancies' 0.6 eV; formation energies were 0.5 eV off for Schottky and Frenkel pairs, nearly all in halides, and a like calculation of neutral oxygen vacancies was 0.8 eV off."}}, "run_times": {"this_property": ["Our DFT code, r²SCAN single point (20 atoms, 24 k-points): 44 s on 4 vCPUs (Intel Xeon).", "Our DFT code, HSE06 single point (20 atoms, 48 k-points): 3.9 min on 32 vCPUs (Intel Xeon).", "Our DFT code, r²SCAN single point with band energies (20 atoms, 48 k-points, bands at 4 k-points): 11 s on 16 vCPUs (AMD EPYC).", "Our DFT code, r²SCAN DFPT Γ-point phonons, permittivity and Born charges with their ground state (20 atoms, 90 k-points, further k-points of its own for the field's response): 5.5 min on 16 vCPUs (AMD EPYC).", "pydefect, finite-size charge corrections, 13 runs: 2 to 4 s each on 4 vCPUs, summing to 31 s.", "Its runs, timed or not, include those on the perfect crystal, and any on an element, but not those behind its hull of competing phases."]}}